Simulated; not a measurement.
{"step": "CH3C(C)O* + O* → CH2C(C)O* + OH*", "face": "Mo(321)", "about": "Part of a network of reactions for the thermal atomic layer deposition of Mo on itself. The slab was cut from the crystal at rev-vdW-DF2's lattice (a = 3.149 Å), and is 8.2 Å thick, with its lowest 45% of atoms held. It has narrow (110) terraces, between close-packed steps. In rev-vdW-DF2's tests of this slab with Cl, CO and an adatom, a finer k-mesh than the energies' moved an energy of adsorption by up to 0.02 eV (0.9%), a wider cell (where the site was the same) by 0.010 eV (0.5%), and more held layers by 0.007 eV (0.4%), where the percentages are of those energies' mean size.", "method": "Plane-wave PAW DFT in our DFT code. rev-vdW-DF2 made the structures and vibrations, from starts that learned potentials proposed, and r²SCAN+rVV10, optB88-vdW and RPBE are single points on those structures. optB88-vdW is close kin to rev-vdW-DF2, so their agreement shows little, and RPBE has no dispersion, so it binds large fragments too weakly. A star marks what is adsorbed. Each fragment is alone in its cell on a clean face, where a film that grows is crowded and rough. Energies are electronic, with no zero-point energy unless they say so. The slab is Mo66, with its lowest 30 atoms held, in a cell of 1.11 nm² by 25 Å, with a dipole correction. Its k-mesh is 2×2 shifted for structures and 3×3 for energies, which are extrapolated from a Gaussian smearing of 0.2 eV. Each energy had a search for lower electronic states. rev-vdW-DF2's also tested for a magnet, and the other methods have spin only where it found one. Wavenumbers are with the slab held still, so by the reduced mass the stretch of a bond to one of its atoms is too low, by up to about half where that atom is much the lighter. Reactants and products are each at their lowest found, and apart, from runs that aren't among those timed here. Atoms count as bonded within 1.22 times the sum of their covalent radii plus 0.1 Å, and hollows of different stacking aren't told apart.", "search": "The learned potential PET-MAD began 18 scans and 40 guesses with the bonds half made, and refined the lowest, which it also tried at 24 other places. Another learned potential climbed from 32 copies of the lowest tops. DFT tried 2 of the lowest paths, and a lower one may exist. Moves between sites and conformers are taken to be faster than the step. One calculator jumped between all these structures, which is the likely cause of any warning on its trajectory's energy.", "known_errors": ["Against 15 barriers of small molecules on Ru, Rh, Ir and NiAl, derived from measurements (three are those of functionals that match molecular beams, one of them RPBE), the mean absolute error was 0.41 eV (46% of the mean size) in rev-vdW-DF2, 0.50 (55%) in r²SCAN+rVV10, 0.35 (39%) in optB88-vdW and 0.16 (18%) in RPBE. On average rev-vdW-DF2 put the 7 from the gas 0.56 eV (77%) too low, the 5 splittings on the surface 0.29 eV (31%) too low and the 3 recombinations 0.28 eV (22%) too high. In rev-vdW-DF2, 29 differences between them of over 0.2 eV (0.87 on average) were 58% off, and 86% had the right sign. So rev-vdW-DF2 missed our pass mark (0.2 eV and 25%, with differences under 50% off and 85% right in sign). RPBE met it. Trends between faces are barely tested. No measured case had a halogen, a precursor or a large ligand, or was on Mo or a silicide.", "A random 162 steps were searched again on PET-MAD alone, about three times as hard and from another seed. In rev-vdW-DF2 its top was over 0.1 eV lower (about 14% of a typical barrier) in 24, and that much higher in 11. Only 10 of the lower ones were converged saddles that lead to the products, and those were at most 0.5 eV lower.", "As a test of the program alone, VASP made r²SCAN+rVV10 single points on the same structures for 1099 steps of smaller fragments without spin. Its barriers differed from our DFT code's by a mean 0.004 eV (0.6% of their mean size), and by at most 0.03."], "outcome": "The top is a saddle that was converged on DFT's forces, with a negative curvature along its mode. DFT relaxations from its two sides gave the structures before and after it. Those could stop at 0.05 eV/Å, so either may be a shelf and no true minimum.", "top_above_the_reactants_eV": {"rev-vdW-DF2": 1.33, "r²SCAN+rVV10": 1.4, "optB88-vdW": 1.31, "RPBE": 1.42, "range": "0.11 eV, 8% of their mean size (0.09 eV without RPBE)"}, "reaction_energy_eV": {"rev-vdW-DF2": 0.63, "r²SCAN+rVV10": 0.63, "optB88-vdW": 0.64, "RPBE": 0.71, "range": "0.08 eV, 12% of their mean size (0.01 eV without RPBE)", "signs": "agree"}, "rates": {"about": "By transition-state theory, at kT/h over the highest in free energy of the top and the two sides, with no tunnelling, diffusion or count of equivalent paths. Where two fragments meet, a constant is per site, and is to be multiplied by both coverages. The adsorbate's atoms vibrate harmonically on a rigid slab, with imaginary modes and those under 50 cm⁻¹ raised to that, which understates the entropy of what is loosely bound.", "°C": [200, 300, 400], "forward": {"rev-vdW-DF2_zero_point_change_to_the_top_eV": -0.13, "rev-vdW-DF2_prefactor_over_the_top_at_300_°C_per_s": "2.7e+12", "log10_rate_constant_per_s": {"rev-vdW-DF2": [-0.3, 1.9, 3.5], "r²SCAN+rVV10": [-1.1, 1.2, 2.9], "optB88-vdW": [-0.1, 2.1, 3.6], "RPBE": [-1.3, 1.1, 2.8], "range": [1.2, 1.0, 0.8], "range_without_RPBE": [1.0, 0.9, 0.7]}}, "backward": {"rev-vdW-DF2_zero_point_change_to_the_top_eV": -0.1, "rev-vdW-DF2_prefactor_over_the_top_at_300_°C_per_s": "4.9e+12", "log10_rate_constant_per_s": {"rev-vdW-DF2": [6.3, 7.4, 8.2], "r²SCAN+rVV10": [5.6, 6.8, 7.7], "optB88-vdW": [6.7, 7.7, 8.5], "RPBE": [6.2, 7.3, 8.1], "range": [1.1, 0.9, 0.8], "range_without_RPBE": [1.1, 0.9, 0.8]}}}, "in_rev-vdW-DF2": {"apart": {"CH3C(C)O*": "C to 4 Mo; C to 1 Mo; O to 2 Mo", "O*": "O to 3 Mo", "CH2C(C)O*": "C to 3 Mo; C to 2 Mo; C to 1 Mo; O to 2 Mo", "OH*": "O to 2 Mo"}, "along_the_path": {"before": {"eV_against_the_top_on_the_structures_mesh": -1.21, "parting_C3–H5_Å": 1.1, "forming_H5–O8_Å": 2.45, "bonded": "C to 4 Mo; C to 2 Mo; O to 2 Mo (×2)"}, "top": {"eV_against_the_top_on_the_structures_mesh": 0.0, "parting_C3–H5_Å": 1.52, "forming_H5–O8_Å": 1.17, "bonded": "C to 3 Mo; O to 2 Mo (×2)"}, "after": {"eV_against_the_top_on_the_structures_mesh": -0.37, "parting_C3–H5_Å": 3.15, "forming_H5–O8_Å": 0.98, "bonded": "C to 4 Mo; O to 2 Mo (×2)"}}, "at_the_top": {"bonds_to_the_slab_Å": {"C1–Mo(s)": [2.1, 2.17, 2.25], "O7–Mo(s)": [2.09, 2.23], "O8–Mo(s)": [2.02, 2.04]}, "own_bonds_Å": {"C1–C2": 1.45, "C2–C3": 1.4, "C3–H4": 1.09, "C3–H6": 1.09, "C2–O7": 1.38, "H5–O8": 1.17}, "bader_charge_e": -2.22, "bader_charges_e": {"C1": -0.87, "C2": 0.48, "C3": -0.15, "H4": 0.05, "H5": 0.46, "H6": 0.03, "O7": -1.11, "O8": -1.1}, "work_function_eV": {"clean": 4.45, "with_it": 4.51}, "d_band_centre_of_the_bonded_atoms_when_clean_eV": -0.18, "largest_move_of_a_slab_atom_Å": 0.12, "wavenumbers_cm-1": "1218i 152 173 188 247 313 333 358 429 504 587 593 626 669 881 896 977 1119 1161 1283 1349 1475 3020 3113", "structure_Å": "C1 0.00 0.00 0.31; C2 -0.79 -0.37 1.46; C3 -1.26 0.49 2.46; H4 -1.56 0.03 3.41; H5 -2.69 0.50 1.96; H6 -0.82 1.49 2.52; O7 -1.35 -1.63 1.48; O8 -3.68 0.10 1.48; Mo(s) -1.11 -0.42 -1.50; Mo(s) 1.87 0.13 -0.64; Mo(s) -0.11 2.02 -0.68; Mo(s) -3.09 -1.28 0.11; Mo(s) -1.03 -3.11 0.03; Mo(s) -5.05 0.67 0.11"}}, "run_times": ["a search for a fragment's poses with the learned potential PET-MAD (73 atoms): 438 s on 16 vCPUs (AMD EPYC).", "a search for a step's saddles with the learned potential PET-MAD (74 atoms): 1,299 s on 16 vCPUs (AMD EPYC).", "rev-vdW-DF2 search for a saddle and its ends in our DFT code, with the learned potential PET-MAD choosing the steps (74 atoms): 3,239 s on 16 vCPUs (Intel Xeon).", "rev-vdW-DF2 relaxation of a slab in our DFT code (66 atoms): 29 s on 16 vCPUs (AMD EPYC).", "rev-vdW-DF2 single point on a slab in our DFT code, with a search for lower electronic states, 3 runs (66 to 74 atoms): 16 to 360 s each on 16 vCPUs (AMD EPYC).", "r²SCAN+rVV10 single point on a slab in our DFT code, with a search for lower electronic states, 2 runs (66 to 74 atoms): 117 to 338 s each on 16 vCPUs (AMD EPYC, Intel Xeon).", "optB88-vdW single point on a slab in our DFT code, with a search for lower electronic states, 2 runs (66 to 74 atoms): 36 to 71 s each on 16 vCPUs (AMD EPYC).", "RPBE single point on a slab in our DFT code, with a search for lower electronic states, 2 runs (66 to 74 atoms): 34 to 160 s each on 16 vCPUs (AMD EPYC, Intel Xeon).", "searches for saddles and their ends with a learned potential, and not DFT (74 atoms): 22 s on one shared H100.", "rev-vdW-DF2 force constants of an adsorbate by finite differences in our DFT code, 2 runs (74 atoms): 561 to 833 s each on 16 vCPUs (Intel Xeon)."]}